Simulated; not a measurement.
{"formula": "MgTe", "space_group": "P6_3mc", "property": "relaxed structure and ground state", "method": {"name": "vdW-DF2", "program": "VASP 6.6.1", "in_general": "The crystal is relaxed with density functional theory in VASP, a plane-wave PAW code, using vdW-DF2, a nonlocal van der Waals functional, with spin. DFT starts from a learned potential's guess (PET-MAD or PET-OMat) where that lies near the starting structure, and from the starting structure too where the guess goes far. A few collinear magnetic orders are tried wherever a moment survives, and the relaxation keeps the starting symmetry unless such an order lowers it. All this is at 0 K, for perfectly ordered crystals, without zero-point energy, spin–orbit coupling or a Hubbard U. VASP gives the energies, forces and stresses, and our own optimiser moves the atoms and the cell, with the stress corrected for the finite cutoff.", "caveats": ["Spin–orbit coupling, which is left out, may narrow this gap. In our tests on 257 tellurides, pooled over methods from PBE and r²SCAN to hybrids and G₀W₀, it took 0.2 eV off the gap in the median, and up to 0.6."]}, "structure": {"cell": {"a": 4.66, "c": 7.64}, "sites": [["Mg", "2b", "1/3", "2/3", 0], ["Te", "2b", "1/3", "2/3", 0.3746]], "relaxed_in": "vdW-DF2", "starting_structure": "a measured one from the Crystallography Open Database", "before_relaxation": {"space_group": "P6_3mc", "cell": {"a": 4.54, "c": 7.395}, "sites": [["Mg", "2b", "1/3", "2/3", 0], ["Te", "2b", "1/3", "2/3", 0.37]]}}, "values": {"volume_Å3_per_atom": 35.93, "density_g_per_cm3": 3.51, "formation_energy_eV_per_atom": -1.032, "band_gap_eV": 2.09, "least_direct_gap_eV": 2.09, "magnetic_order": "none"}, "measured": ["Measured at an unlisted temperature: a = 4.540 Å and c = 7.395 Å (Klemm and Wahl, Zeitschrift für anorganische und allgemeine Chemie 266, 289, 1951; COD 1538744). The relaxed volume is 8.8% larger. In the measured cell, the relaxed fractional coordinates put every atom within 0.02 Å of its measured place."], "notes_on_the_results": {"notes": ["Relaxed MgTe: space group P6_3mc, 4 atoms in the primitive cell, 35.93 Å³ per atom, 3.51 g/cm³", "Neighbours: Mg has 4 Te at 2.86 Å [MgTe₄ tetrahedron]. Te has 4 Mg at 2.86 Å.", "Formation energy: −1.032 eV per atom, from hcp Mg (space group P6_3/mmc) and trigonal Te (space group P3_121).", "Magnetism: no moments survive from a start with parallel spins.", "Band gap (vdW-DF2): 2.09 eV, direct, at Γ. Spin–orbit coupling, which is left out, may narrow this gap. In our tests on 257 tellurides, pooled over methods from PBE and r²SCAN to hybrids and G₀W₀, it took 0.2 eV off the gap in the median, and up to 0.6."]}, "run_times": {"this_calculation": ["VASP, vdW-DF2 single point (4 atoms, 48 k-points, spin-polarised, light settings): 31 s on 16 vCPUs (AMD EPYC).", "The learned potential PET-OMat, finite-difference Hessian to precondition DFT's relaxation, 2 runs (4 atoms): 10 to 11 s each on 4 vCPUs (Intel Xeon).", "VASP, vdW-DF2 relaxation, 2 runs (4 atoms, 3 steps): 34 s (48 k-points) and 59 s (196 k-points) on 16 vCPUs (Intel Xeon).", "VASP, vdW-DF2 single point with band energies (4 atoms, 75 k-points, bands at 63 k-points): 42 s on 16 vCPUs (AMD EPYC).", "Together these used 46 vCPU-minutes."]}}